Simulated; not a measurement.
{"formula": "Pd7Au", "space_group": "Fm-3m", "property": "plasma frequency and Fermi velocity", "method": {"name": "r²SCAN", "program": "The DFT code and BoltzTraP2 26.3.1", "known_error": "In our tests on 28 metals, its plasma frequencies missed the measured ones by 13% in the median and were mostly too high, most of all in the magnets Fe and FeSn, at 1.7 and 2.6 times the measured."}, "notes": ["BoltzTraP2 interpolated the bands from 7140 irreducible k-points. The sums over the Fermi surface are at 300 K, without spin–orbit coupling. The plasma frequency is Drude's, unscreened. All electrons are taken to have one mean free path λ, which isn't calculated. Correlations that make electrons heavier are left out.", "These are the figures of the magnetic order that is given, and can change much with that order."], "caution": "The crystal's structure or ground state is in some doubt; see the notes after the results.", "structure": {"cell": {"a": 7.879}, "sites": [["Pd", "4a", 0, 0, 0], ["Pd", "24d", 0, 0.25, 0.25], ["Au", "4b", 0.5, 0.5, 0.5]], "relaxed_in": "r²SCAN", "starting_structure": "a calculated one from the Alexandria database"}, "values": {"plasma_frequency_eV": 6.13, "rms_fermi_velocity_1e5_m_per_s": 4.21, "resistivity_times_mean_free_path_1e-16_ohm_m2": 6.94, "spin_polarisation_of_current_percent": -5}, "ground_state": {"method": "r²SCAN", "program": "dft", "energy_above_hull_meV_per_atom": 5, "magnetic_order": "ferromagnetic"}, "notes_on_the_results": {"notes": ["The mean plasma frequency is 4.24 eV for the majority spin and 4.43 eV for the minority spin, which add in squares. In these sums the two spins have 0.26 and 0.99 states per eV and atom, with root-mean-square velocities of 6.39 and 3.42 × 10⁵ m/s. With one relaxation time, the current's spin polarisation is 5%, in favour of the minority spin.", "The remaining notes are on the crystal's structure and ground state.", "DFT often gives a metal weak moments that the real one lacks, so this one's may not be real."]}, "run_times": {"this_property": ["r²SCAN single point with band energies, 2 runs (8 atoms, 9×9×9 k-mesh, spin-polarised): 14 s (bands at 35 k-points) and 23 s (bands at 72 k-points) on 4 vCPUs (AMD EPYC).", "r²SCAN single point with band energies, 33 runs (8 atoms, 9×9×9 k-mesh, spin-polarised): from 12 s (bands at 165 k-points) to 31 s (bands at 433 k-points) on 16 vCPUs, summing to 10 min.", "BoltzTraP2, band interpolation and Boltzmann transport, 6 runs (8 atoms): from 36 s (37 bands, 35 irreducible k-points) to 2.8 min (38 bands, 2,600 irreducible k-points) on 4 vCPUs (Intel Xeon), summing to 7.8 min.", "BoltzTraP2, band interpolation and Boltzmann transport (8 atoms, 38 bands, 7,140 irreducible k-points): 12 min on 32 vCPUs (AMD EPYC).", "Together these used 9.8 vCPU-hours."]}}